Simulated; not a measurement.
{"formula": "Y2Si2O7", "space_group": "C2/m", "property": "Seebeck coefficient against doping and temperature", "of": {"carriers": "holes"}, "method": {"name": "Boltzmann equation at a constant relaxation time, on r²SCAN's bands with spin–orbit coupling", "program": "The DFT code and BoltzTraP2 26.3.1", "known_error": "In our only tests with gaps over 1 eV in r²SCAN, on three oxides and TiCoSb, whose gaps reach 2.2 eV, it fell short of all 14 measured coefficients, typically by a third."}, "notes": ["BoltzTraP2 interpolated the bands from 174 k-points that symmetry leaves distinct, and misses further points near the edges by about 1 meV.", "Each mass is that of one parabolic band with as many holes and the same conductivity or Seebeck coefficient.", "The values without an axis are for grains of all orientations side by side. In so low a symmetry the axes are the conductivity's principal ones, which are found anew at each doping and temperature.", "While one sign of carrier conducts, the coefficient depends on how the relaxation time changes with energy, and not on its length. The second set of values has scattering in proportion to the density of states, which in doped crystals missed measurements by more, nearly always falling short, and sometimes had the wrong sign.", "Doping only moves the Fermi level in the static crystal's bands, which is crude at 10²¹ per cm³. Phonon drag and polarons are left out, and whether the crystal can be so doped or so heated isn't calculated.", "The remaining notes are on the crystal's structure and ground state.", "The gap in r²SCAN is typically 20 to 30% too narrow, by our tests."], "caution": "Some of these results are doubtful; see the notes after them.", "structure": {"cell": {"a": 6.884, "b": 8.992, "c": 4.733, "beta": 101.81}, "sites": [["Y", "4g", 0, 0.3066, 0], ["Si", "4i", 0.2178, 0, 0.4127], ["O", "2c", 0, 0, 0.5], ["O", "4i", 0.3798, 0, 0.7143], ["O", "8j", 0.2357, 0.1489, 0.2224]], "relaxed_in": "r²SCAN", "starting_structure": "a measured one from the Crystallography Open Database"}, "values": {"net_doping_per_cm3": [1e+18, 1e+19, 1e+20, 1e+21], "seebeck_coefficient_microvolt_per_K": {"300 K": [688, 490, 297, 132], "600 K": [795, 597, 400, 211], "900 K": [844, 646, 448, 253]}, "seebeck_coefficient_with_scattering_by_density_of_states_microvolt_per_K": {"300 K": [601, 404, 212, 54], "600 K": [715, 517, 320, 138], "900 K": [783, 585, 387, 197]}, "seebeck_coefficient_by_axis_microvolt_per_K": {"best conducting": {"300 K": [676, 478, 286, 132], "600 K": [786, 588, 391, 202], "900 K": [828, 630, 432, 235]}, "second": {"300 K": [712, 514, 319, 138], "600 K": [811, 613, 415, 225], "900 K": [863, 664, 466, 272]}, "third": {"300 K": [698, 500, 304, 127], "600 K": [802, 604, 406, 219], "900 K": [862, 663, 466, 273]}}, "conductivity_over_relaxation_time_1e18_per_ohm_m_s": {"300 K": [0.0087, 0.087, 0.85, 7.1], "600 K": [0.0056, 0.056, 0.55, 5.0], "900 K": [0.0041, 0.041, 0.41, 3.8]}, "conductivity_over_relaxation_time_by_axis_1e18_per_ohm_m_s": {"best conducting": {"300 K": [0.015, 0.15, 1.5, 12], "600 K": [0.0093, 0.092, 0.91, 8.1], "900 K": [0.0064, 0.064, 0.63, 5.8]}, "second": {"300 K": [0.0054, 0.054, 0.54, 5.2], "600 K": [0.004, 0.04, 0.4, 3.7], "900 K": [0.0032, 0.032, 0.32, 3.0]}, "third": {"300 K": [0.0053, 0.053, 0.52, 4.4], "600 K": [0.0036, 0.036, 0.35, 3.1], "900 K": [0.0027, 0.027, 0.27, 2.6]}}, "fermi_level_below_the_valence_band_top_eV": {"300 K": [-0.14, -0.08, -0.02, 0.06], "600 K": [-0.35, -0.24, -0.12, 0.01], "900 K": [-0.6, -0.42, -0.24, -0.05]}, "conductivity_mass_in_electron_masses": {"300 K": [3.2, 3.3, 3.3, 3.9], "600 K": [5.0, 5.0, 5.1, 5.7], "900 K": [6.9, 6.9, 6.9, 7.4]}, "seebeck_mass_in_electron_masses": {"300 K": [4.5, 4.5, 4.6, 5.1], "600 K": [5.2, 5.2, 5.2, 5.3], "900 K": [5.0, 5.1, 5.1, 5.0]}, "highest_power_factor_over_relaxation_time_1e10_W_per_m_K2_s": {"300 K": 13, "600 K": 22, "900 K": 24}, "doping_at_that_power_factor_per_cm3": {"300 K": 8e+20, "600 K": 1e+21, "900 K": 1e+21}, "seebeck_coefficient_at_that_power_factor_microvolt_per_K": {"300 K": 144, "600 K": 211, "900 K": 253}, "gap_of_these_bands_eV": 5.46}, "ground_state": {"method": "r²SCAN", "program": "dft", "energy_above_hull_meV_per_atom": 0, "magnetic_order": "none"}, "notes_on_the_results": {"notes": ["The bands have a gap of 5.46 eV, against a gap of 5.45 eV without spin–orbit coupling.", "Within 0.3 eV of their top, the valence bands have maxima at Γ (one valley), at the zone-boundary point k = (0, 0, 0.5) (one valley, 0.04 eV lower), at the zone-boundary point k = (0, 0, 0.5) (one valley, 0.16 eV lower) and at the zone-boundary point k = (0, 1, 0.5) (one valley, 0.23 eV lower). Here k is in the reciprocal axes of the conventional cell. Valleys with a barrier of under 15 meV between them count as one.", "The highest power factor is sought among the dopings of 10¹⁷ to 10²¹ per cm³ that give the coefficient the carriers' own sign, and leave the Fermi level within 0.5 eV of the gap. At 600 and 900 K it is still rising at one of those limits."]}, "run_times": {"this_property": ["r²SCAN+SOC single point with band energies, 3 runs (11 atoms, 75 k-points): from 16 s (bands at 34 k-points) to 56 s (bands at 89 k-points) on 16 vCPUs, summing to 1.7 min.", "BoltzTraP2, band interpolation and Boltzmann transport (11 atoms, 11 bands, 174 irreducible k-points): 10 s on 4 vCPUs (AMD EPYC).", "BoltzTraP2, band interpolation and search for valleys (11 atoms, 11 bands, 174 irreducible k-points): 5 s on 4 vCPUs (AMD EPYC).", "Together these used 28 vCPU-minutes."]}}